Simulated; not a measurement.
{"subject": "A step of wet etching: the Si–O bond of Si(OH)₃–OB(OH)₂, attacked in water by H₃PO₄ with H₃O⁺, with 3 further water molecules", "context": "The cluster is a free molecule that stands for one site of borosilicate glass, with no lattice to hold it. The etchant is met in hot phosphoric acid. Clusters and etchants are crossed systematically, so this needn't be a workable etch, and one step's rate isn't a film's etch rate.", "cluster_smiles": "OB(O)[O:2][Si:1](O)(O)O", "etchant_smiles": "[OH:3]P(O)(O)=O.[OH3+]", "numbered_atoms": "1 is the centre, 2 leaves it, and 3 or an atom like it attacks. Protons on N, O, S and halogens are free to move, so the names are of the starting forms.", "total_charge": 1, "method": {"search": "A learned potential (OrbMol-v2), with a correction for the solvent that we fitted to DFT, searched at random for the complexes, intermediates and saddles, with protons passing directly or by way of the other molecules. It kept only paths on which the named etchant breaks the named bond, though a water may bind the centre too, and which leave the cluster's other bonds whole. So an attack by another of the molecules, on another bond or on a capping group may be faster. Most of that search ran on a quicker network that we taught to copy the potential, which then refined the lowest. All structures are closed shells, so no path by way of radicals, or of the solid's own electrons and holes, was searched.", "structures_and_vibrations": "B3LYP-D4 in PySCF, in a C-PCM continuum of water with SMD's radii (but at least 2 Å for metals), then converged the lowest candidates, followed each saddle downhill to both its ends by relaxations in short steps, and gave the vibrations, by differences of its forces. Its basis is def2-SVP on H to F, and def2-TZVP on heavier atoms without the main groups' f functions, with diffuse functions on N, chalcogens and halogens. Every structure, vibration and energy here is from DFT or beyond. ", "energies": "Final energies are single points by PySCF, in the def2-TZVPD basis with density fitting, in SMD's continuum of water at 25 °C, with SMD18's radii for Br and I and at least 2 Å for each metal. Elements past Kr have def2's scalar-relativistic core potentials, and there is no other relativity, no spin–orbit coupling and no counterpoise correction. The second continuum is C-PCM, with 1.2 times the van der Waals radii (1.32 Å for H, and at least 2.4 Å for metals) and no surface tensions. The values in a vacuum are on the same structures. There most ions with two or more negative charges don't bind their last electrons, which only the basis holds in. CCSD(T) is a composite estimate of its basis limit in a vacuum, with ωB97M-V's solvation energy added: Hartree–Fock in quadruple zeta, MP2's correlation extrapolated from triple and quadruple zeta (both by PySCF), and Psi4's DLPNO-CCSD(T) less its local MP2 in triple zeta, with its normal cut-offs, but for a tight one on pairs and looser ones on triples. The bases are jun-cc-pV(n+d)Z for H, B to F and Al to Cl, cc-pwCVnZ for the d block, and aug-cc-pwCVnZ less its highest diffuse shell for the heavier p block, with core potentials from Cu on. The d block's outer cores and the heavier p block's d shells are correlated, and other cores are frozen. On 14 small reactions of ours, the local approximation was 0.014 eV (0.6% of their mean size) from canonical CCSD(T) on average, and at most 0.04 eV (3%), and bound every complex a little too weakly.", "charges_and_bond_orders": "Charges, Wiberg's bond orders (both in intrinsic atomic orbitals) and frontier levels are ωB97M-V's in SMD. Atoms are numbered by their lines in that point's own structure, and angles are in degrees.", "free_energies": "A free energy adds to each method's energy the zero-point and thermal terms of a rigid rotor and harmonic oscillator, with Grimme's free-rotor entropy for soft modes, at 1 mol/L. Each state is the lowest arrangement that was found for it, with no symmetry number or entropy of conformers, so values are for one bond. Changes of conformer and of hydrogen bonds, the moves of protons away from an intermediate's centre or within the reactants' and products' complexes, and a metal's uptake of water are all taken to be fast.", "barriers_and_rates": "The barrier is the largest rise in free energy along the path, from the separate reactants, their complex, or any intermediate that is reached before that rise's top. B3LYP-D4, with estimated thermal terms, judges which minima off the path are so reached. But where such a minimum seemed deep enough to raise the barrier, and its way in lay within about 30 kJ/mol of that top, ωB97M-V at 25 °C settles it for all methods. Every method's barrier is along the path that is lowest by ωB97M-V, which needn't be its own lowest. Rates are Eyring's, with no tunnelling or recrossing. The continuum is that of pure water at 25 °C at every temperature, which is a rough stand-in for a hot or concentrated bath, and its own entropy is counted in the energy. Bringing molecules together costs a gas's entropy here, so a barrier from the separate reactants probably grows too fast with temperature, by roughly 15 kJ/mol in 100 K, and these rates give no reliable activation energy."}, "known_errors": "These calculations missed their check against measurements, in every method. On 31 measured rates of molecules in water, ωB97M-V's barriers are 13 kJ/mol (17%) off on average, which is over a hundredfold in rate. It orders 49 of 53 clearly different pairs of molecules' rates rightly, but its differences are about as far off as the measured ones are large. Against 19 etch rates of Si, Ge and their compounds, each taken as one site's barrier, it's 27 kJ/mol (30%) off, and orders only 16 of 21 clear pairs rightly, so it doesn't predict selectivities. Its 22 activation energies are 30 kJ/mol (51%) too low on average. No molecule tested an oxidation, fluoride's attack on Si, or any bond of Si or Ge but Si–O, and nothing tested HfO₂, ZrO₂, a low-k film or any III–V compound but AlN. For Si–O bonds, ωB97M-V's barriers are 13 kJ/mol (19%) too high on average for four methylsiloxanes with H₃O⁺ and OH⁻, but 30 (30%) too low against six etch rates of silica. In our own tests, three new searches in place of the one, with an earlier and less thorough way of following them up, moved 102 barriers by 4 kJ/mol (6%) on average, 13 of them by over 10, and by at most 26. Converging and vibrating the structures again in a triple-zeta basis on every atom moved 21 smaller cases' barriers by 1.2 kJ/mol (1.4%) on average, and by at most 4. The forces leave out the grid's response. Adding it, on a finer grid, moved 34 structures' free energies by 0.3 kJ/mol on average (0.4% of a typical barrier), and by at most 3.", "separate_reactants": {"about": "The zero of every level is the cluster alone at 1 mol/L, and the etchant together with its waters at 1 mol/L, each in the continuum. That leaves out the coming together of H₃PO₄ and H₃O⁺ from a dilute bath, whose free energy is +10 kJ/mol by ωB97M-V at 1 mol/L, from three waters round each. The etchant's waters are arranged as in a further search, for forms with fewer hydrogen bonds, whose softer vibrations lower the free energy. ", "cluster": {"centre": "Si5", "centre's_charge": 1.98, "centre's_neighbours": [{"atoms": "Si5–O4", "group": "O(B), which leaves", "length_ang": 1.634, "bond_order": 0.67, "charge": -0.89, "hydrogen_bonds_accepted": 0}, {"atoms": "Si5–O6", "group": "OH", "length_ang": 1.635, "bond_order": 0.75, "charge": -0.91, "hydrogen_bonds_accepted": 0, "angle_from_the_leaving_atom": 105}, {"atoms": "Si5–O7", "group": "OH", "length_ang": 1.631, "bond_order": 0.76, "charge": -0.91, "hydrogen_bonds_accepted": 0, "angle_from_the_leaving_atom": 113}, {"atoms": "Si5–O8", "group": "OH", "length_ang": 1.629, "bond_order": 0.76, "charge": -0.91, "hydrogen_bonds_accepted": 0, "angle_from_the_leaving_atom": 109}], "highest_filled_eV": -11.565, "lowest_empty_eV": 0.49}, "etchant_with_its_waters": {"molecules": "H₄PO₄⁺ + 4 H₂O", "highest_filled_eV": -12.009, "imaginary_modes_counted_as_real_per_cm": ["22i"]}}, "mechanism": "associative: the centre takes a new group, and the bond breaks afterwards", "lowest_path_found": [{"point": "the reactants' complex", "molecules": "BSiH₅O₆ + H₃PO₄ + H₃O⁺ + 3 H₂O", "free_energy_at_25_C_kJ_per_mol": {"ωB97M-V": 37.3, "PBE0-D3(BJ)": 24.6, "r²SCAN-D4": 25.6, "LC-ωPBE-D3(BJ)": 39.3}, "energy_without_thermal_terms_by_ωB97M-V_kJ_per_mol": -60.9, "centre": "Si5", "centre's_charge": 1.97, "centre's_neighbours": [{"atoms": "Si5–O4", "group": "O(B), which leaves", "length_ang": 1.621, "bond_order": 0.68, "charge": -0.85, "hydrogen_bonds_accepted": 0}, {"atoms": "Si5–O6", "group": "OH", "length_ang": 1.63, "bond_order": 0.77, "charge": -0.91, "hydrogen_bonds_accepted": 0, "angle_from_the_leaving_atom": 103}, {"atoms": "Si5–O7", "group": "OH", "length_ang": 1.634, "bond_order": 0.74, "charge": -0.89, "hydrogen_bonds_accepted": 1, "angle_from_the_leaving_atom": 110}, {"atoms": "Si5–O8", "group": "OH", "length_ang": 1.632, "bond_order": 0.75, "charge": -0.9, "hydrogen_bonds_accepted": 1, "angle_from_the_leaving_atom": 113}]}, {"point": "saddle 1", "what": "Between the two ends of its descents, Si5–O13 forms.", "unstable_mode_per_cm": "133i", "that_mode_mostly_changes": ["Si5–O13"], "free_energy_at_25_C_kJ_per_mol": {"ωB97M-V": 63.3, "PBE0-D3(BJ)": 63.6, "r²SCAN-D4": 60.1, "LC-ωPBE-D3(BJ)": 71.3}, "energy_without_thermal_terms_by_ωB97M-V_kJ_per_mol": -36.0, "centre": "Si5", "centre's_charge": 1.93, "centre's_neighbours": [{"atoms": "Si5–O4", "group": "O(B), which leaves", "length_ang": 1.675, "bond_order": 0.64, "charge": -0.87, "hydrogen_bonds_accepted": 0}, {"atoms": "Si5–O6", "group": "OH", "length_ang": 1.649, "bond_order": 0.72, "charge": -0.87, "hydrogen_bonds_accepted": 1, "angle_from_the_leaving_atom": 101}, {"atoms": "Si5–O7", "group": "OH", "length_ang": 1.653, "bond_order": 0.72, "charge": -0.87, "hydrogen_bonds_accepted": 1, "angle_from_the_leaving_atom": 102}, {"atoms": "Si5–O8", "group": "OH", "length_ang": 1.653, "bond_order": 0.71, "charge": -0.86, "hydrogen_bonds_accepted": 1, "angle_from_the_leaving_atom": 101}, {"atoms": "Si5–O13", "group": "O(P)", "length_ang": 2.348, "bond_order": 0.19, "charge": -1.01, "hydrogen_bonds_accepted": 0, "angle_from_the_leaving_atom": 177}]}, {"point": "intermediate 1", "what": "an adduct", "molecules": "BSiH₈PO₁₀ + H₃O⁺ + 3 H₂O", "free_energy_at_25_C_kJ_per_mol": {"ωB97M-V": 52.7, "PBE0-D3(BJ)": 48.1, "r²SCAN-D4": 46.2, "LC-ωPBE-D3(BJ)": 54.8}, "energy_without_thermal_terms_by_ωB97M-V_kJ_per_mol": -48.8, "centre": "Si5", "centre's_charge": 1.89, "centre's_neighbours": [{"atoms": "Si5–O4", "group": "O(B), which leaves", "length_ang": 1.732, "bond_order": 0.56, "charge": -0.87, "hydrogen_bonds_accepted": 0}, {"atoms": "Si5–O6", "group": "OH", "length_ang": 1.686, "bond_order": 0.66, "charge": -0.85, "hydrogen_bonds_accepted": 1, "angle_from_the_leaving_atom": 92}, {"atoms": "Si5–O7", "group": "OH", "length_ang": 1.679, "bond_order": 0.69, "charge": -0.88, "hydrogen_bonds_accepted": 1, "angle_from_the_leaving_atom": 97}, {"atoms": "Si5–O8", "group": "OH", "length_ang": 1.678, "bond_order": 0.68, "charge": -0.87, "hydrogen_bonds_accepted": 1, "angle_from_the_leaving_atom": 94}, {"atoms": "Si5–O13", "group": "O(P)", "length_ang": 1.85, "bond_order": 0.43, "charge": -0.96, "hydrogen_bonds_accepted": 0, "angle_from_the_leaving_atom": 176}]}, {"point": "saddle 2", "what": "Between the two ends of its descents, H26 moves from O15 to O4.", "unstable_mode_per_cm": "440i", "that_mode_mostly_changes": ["O4–H26", "O15–H26"], "free_energy_at_25_C_kJ_per_mol": {"ωB97M-V": 71.6, "PBE0-D3(BJ)": 64.5, "r²SCAN-D4": 58.8, "LC-ωPBE-D3(BJ)": 73.9}, "energy_without_thermal_terms_by_ωB97M-V_kJ_per_mol": -34.3, "centre": "Si5", "centre's_charge": 1.88, "centre's_neighbours": [{"atoms": "Si5–O4", "group": "O(B), which leaves", "length_ang": 1.836, "bond_order": 0.45, "charge": -0.78, "hydrogen_bonds_accepted": 1}, {"atoms": "Si5–O6", "group": "OH", "length_ang": 1.661, "bond_order": 0.7, "charge": -0.87, "hydrogen_bonds_accepted": 1, "angle_from_the_leaving_atom": 90}, {"atoms": "Si5–O7", "group": "OH", "length_ang": 1.671, "bond_order": 0.7, "charge": -0.88, "hydrogen_bonds_accepted": 1, "angle_from_the_leaving_atom": 88}, {"atoms": "Si5–O8", "group": "OH", "length_ang": 1.674, "bond_order": 0.69, "charge": -0.87, "hydrogen_bonds_accepted": 1, "angle_from_the_leaving_atom": 90}, {"atoms": "Si5–O13", "group": "O(P)", "length_ang": 1.816, "bond_order": 0.49, "charge": -0.97, "hydrogen_bonds_accepted": 0, "angle_from_the_leaving_atom": 179}], "other_changing_bonds": [{"atoms": "O4–H26", "length_ang": 1.276, "bond_order": 0.34}, {"atoms": "O15–H26", "length_ang": 1.157, "bond_order": 0.47}]}, {"point": "intermediate 2", "what": "an adduct", "molecules": "BSiH₈PO₁₀ + H₃O⁺ + 3 H₂O", "free_energy_at_25_C_kJ_per_mol": {"ωB97M-V": 63.5, "PBE0-D3(BJ)": 60.7, "r²SCAN-D4": 57.6, "LC-ωPBE-D3(BJ)": 68.6}, "energy_without_thermal_terms_by_ωB97M-V_kJ_per_mol": -44.7, "centre": "Si5", "centre's_charge": 1.89, "centre's_neighbours": [{"atoms": "Si5–O4", "group": "OH(B), which leaves", "length_ang": 1.979, "bond_order": 0.34, "charge": -0.71, "hydrogen_bonds_accepted": 0}, {"atoms": "Si5–O6", "group": "OH", "length_ang": 1.653, "bond_order": 0.71, "charge": -0.87, "hydrogen_bonds_accepted": 1, "angle_from_the_leaving_atom": 86}, {"atoms": "Si5–O7", "group": "OH", "length_ang": 1.659, "bond_order": 0.72, "charge": -0.88, "hydrogen_bonds_accepted": 1, "angle_from_the_leaving_atom": 85}, {"atoms": "Si5–O8", "group": "OH", "length_ang": 1.659, "bond_order": 0.71, "charge": -0.87, "hydrogen_bonds_accepted": 1, "angle_from_the_leaving_atom": 87}, {"atoms": "Si5–O13", "group": "O(P)", "length_ang": 1.76, "bond_order": 0.54, "charge": -0.97, "hydrogen_bonds_accepted": 0, "angle_from_the_leaving_atom": 179}], "imaginary_modes_counted_as_real_per_cm": ["10i"]}, {"point": "saddle 3", "what": "Between the two ends of its descents, Si5–O4 breaks.", "unstable_mode_per_cm": "93i", "that_mode_mostly_changes": ["O4–Si5"], "free_energy_at_25_C_kJ_per_mol": {"ωB97M-V": 65.3, "PBE0-D3(BJ)": 65.0, "r²SCAN-D4": 63.0, "LC-ωPBE-D3(BJ)": 73.7}, "energy_without_thermal_terms_by_ωB97M-V_kJ_per_mol": -38.6, "centre": "Si5", "centre's_charge": 1.92, "centre's_neighbours": [{"atoms": "Si5–O4", "group": "OH(B), which leaves", "length_ang": 2.36, "bond_order": 0.17, "charge": -0.73, "hydrogen_bonds_accepted": 0}, {"atoms": "Si5–O6", "group": "OH", "length_ang": 1.637, "bond_order": 0.74, "charge": -0.87, "hydrogen_bonds_accepted": 1, "angle_from_the_leaving_atom": 80}, {"atoms": "Si5–O7", "group": "OH", "length_ang": 1.645, "bond_order": 0.73, "charge": -0.87, "hydrogen_bonds_accepted": 1, "angle_from_the_leaving_atom": 80}, {"atoms": "Si5–O8", "group": "OH", "length_ang": 1.639, "bond_order": 0.74, "charge": -0.87, "hydrogen_bonds_accepted": 1, "angle_from_the_leaving_atom": 81}, {"atoms": "Si5–O13", "group": "O(P)", "length_ang": 1.702, "bond_order": 0.6, "charge": -0.96, "hydrogen_bonds_accepted": 0, "angle_from_the_leaving_atom": 179}]}, {"point": "the products' complex", "molecules": "SiH₅PO₇ + BH₃O₃ + H₃O⁺ + 3 H₂O", "free_energy_at_25_C_kJ_per_mol": {"ωB97M-V": 30.8, "PBE0-D3(BJ)": 19.6, "r²SCAN-D4": 22.4, "LC-ωPBE-D3(BJ)": 33.0}, "energy_without_thermal_terms_by_ωB97M-V_kJ_per_mol": -69.1, "centre": "Si5", "centre's_charge": 1.97, "centre's_neighbours": [{"atoms": "Si5–O4", "group": "OH(B), which leaves", "length_ang": 3.661, "bond_order": 0, "charge": -0.73, "hydrogen_bonds_accepted": 1}, {"atoms": "Si5–O6", "group": "OH", "length_ang": 1.632, "bond_order": 0.75, "charge": -0.89, "hydrogen_bonds_accepted": 1}, {"atoms": "Si5–O7", "group": "OH", "length_ang": 1.611, "bond_order": 0.81, "charge": -0.92, "hydrogen_bonds_accepted": 0}, {"atoms": "Si5–O8", "group": "OH", "length_ang": 1.634, "bond_order": 0.74, "charge": -0.88, "hydrogen_bonds_accepted": 1}, {"atoms": "Si5–O11", "group": "O(P)", "length_ang": 1.65, "bond_order": 0.66, "charge": -0.97, "hydrogen_bonds_accepted": 0}]}], "barrier": {"at_25_C_kJ_per_mol": {"ωB97M-V": 71.6, "PBE0-D3(BJ)": 65.0, "r²SCAN-D4": 63.0, "LC-ωPBE-D3(BJ)": 73.9, "ωB97M-V in C-PCM": 89.6}, "range_over_the_methods_kJ_per_mol": 26.6, "that_range_as_percent_of_ωB97M-V's_barrier": 37, "by_ωB97M-V_it_runs": "from the separate reactants to saddle 2", "its_parts_by_ωB97M-V_kJ_per_mol": {"energy_in_a_vacuum": -39.9, "the_continuum": 5.6, "zero_point_energy": 29.1, "thermal_enthalpy": -15.0, "minus_T_times_entropy": 91.8}, "the_same_rise_by_the_structures'_B3LYP-D4_kJ_per_mol": 61.1}, "rates": [{"celsius": 25, "barrier_by_ωB97M-V_kJ_per_mol": 71.6, "log10_of_the_rate_per_second_with_1_mol_per_L_of_etchant_with_its_parts_together": {"ωB97M-V": 0.3, "PBE0-D3(BJ)": 1.4, "r²SCAN-D4": 1.8, "LC-ωPBE-D3(BJ)": -0.1, "ωB97M-V in C-PCM": -2.9}}, {"celsius": 80, "barrier_by_ωB97M-V_kJ_per_mol": 87.0, "log10_of_the_rate_per_second_with_1_mol_per_L_of_etchant_with_its_parts_together": {"ωB97M-V": 0.0, "PBE0-D3(BJ)": 1.0, "r²SCAN-D4": 1.5, "LC-ωPBE-D3(BJ)": -0.3, "ωB97M-V in C-PCM": -2.7}}, {"celsius": 160, "barrier_by_ωB97M-V_kJ_per_mol": 109.4, "log10_of_the_rate_per_second_with_1_mol_per_L_of_etchant_with_its_parts_together": {"ωB97M-V": -0.2, "PBE0-D3(BJ)": 0.6, "r²SCAN-D4": 1.2, "LC-ωPBE-D3(BJ)": -0.5, "ωB97M-V in C-PCM": -2.4}}], "net_reaction": {"about": "That bond's reaction with the neutral reagent, between separate molecules in the continuum with no explicit water, each at 1 mol/L but for water, which is pure. Against eight measured equilibria, ωB97M-V's net reactions are 28 kJ/mol (109%) too favourable for the four in which HF replaces a borate's OH, and 6 (47%) off on average for the rest.", "smiles": "O=P(O)(O)O + OB(O)O[Si](O)(O)O >> O=P(O)(O)O[Si](O)(O)O + OB(O)O", "free_energy_at_25_C_kJ_per_mol": {"ωB97M-V": -3.1, "PBE0-D3(BJ)": -4.5, "r²SCAN-D4": -2.9, "LC-ωPBE-D3(BJ)": -5.1, "CCSD(T)": -3.8}, "energy_without_thermal_terms_by_ωB97M-V_kJ_per_mol": -7.0}, "other_saddles_or_held_points": {"about": "These are the structures' own B3LYP-D4 energies, with no thermal terms, above the reactants' complex. None is on the paths above.", "list": [{"between": ["intermediate 1", "an adduct"], "is_a_saddle": true, "energy_kJ_per_mol": 44.7, "changing_bonds_ang": ["O–H 1.19", "O–H 1.24"]}, {"between": ["the reactants' complex", "an adduct"], "is_a_saddle": true, "energy_kJ_per_mol": 64.3, "changing_bonds_ang": ["Si–O 2.33", "O–H 1.42", "O–H 1.06"]}, {"between": ["the products' complex", "intermediate 1"], "is_a_saddle": true, "energy_kJ_per_mol": 72.5, "changing_bonds_ang": ["O–Si 1.87", "O–H 1.25", "O–H 1.07", "O–H 1.42", "O–H 1.17"]}]}, "starts_in_the_search": 8586, "series": ["Si(OH)₃ bound to a glass's dopant through O, in which what changes is the group that leaves", "Si(OH)₃–OB(OH)₂ with each etchant"], "structures_ang": {"the separate cluster": ["O 2.422 1.452 0.560", "B 1.533 0.458 0.258", "O 1.956 -0.838 0.142", "O 0.203 0.745 0.060", "Si -1.135 -0.137 -0.262", "O -1.400 -1.011 1.094", "O -0.992 -1.056 -1.603", "O -2.360 0.864 -0.652", "H 2.009 2.328 0.617", "H 2.907 -0.954 0.293", "H -2.158 -1.614 1.121", "H -0.351 -1.783 -1.606", "H -2.633 1.546 -0.021"], "the reactants' complex": ["O -0.602 -1.036 1.989", "B -0.959 -2.089 1.154", "O -1.622 -3.144 1.701", "O -0.640 -2.039 -0.163", "Si -0.090 -1.372 -1.534", "O -0.276 -2.560 -2.633", "O -0.938 -0.018 -1.880", "O 1.488 -0.963 -1.463", "O 0.060 2.378 -1.908", "P 0.927 2.646 -0.632", "O 0.031 3.134 0.540", "O 1.734 3.961 -0.940", "O 1.785 1.463 -0.298", "O 1.859 -0.025 1.785", "O -3.206 0.435 -0.705", "O 3.085 -1.920 0.623", "O -1.736 1.479 1.398", "H -0.842 -1.188 2.919", "H -1.839 -3.836 1.058", "H 0.023 -2.408 -3.543", "H -1.860 0.123 -1.487", "H 1.686 -0.055 -1.117", "H -0.329 1.442 -1.960", "H -2.190 1.799 2.195", "H 2.434 3.873 -1.611", "H 0.925 -0.364 1.906", "H 2.397 -0.827 1.398", "H 1.818 0.655 1.025", "H -2.837 0.908 0.077", "H -3.763 1.083 -1.164", "H 2.603 -1.825 -0.229", "H 2.863 -2.805 0.954", "H -1.322 0.624 1.650", "H -0.666 2.471 0.896"], "saddle 1": ["O 4.731 0.796 0.271", "B 4.221 0.585 1.533", "O 5.040 0.701 2.622", "O 2.899 0.262 1.658", "Si 1.603 0.047 0.620", "O 1.134 -1.483 1.019", "O 2.294 0.265 -0.866", "O 0.589 1.245 1.138", "O -1.373 -0.704 -3.062", "P -0.589 0.250 -2.098", "O -1.458 1.556 -1.980", "O 0.697 0.606 -2.927", "O -0.252 -0.331 -0.770", "O -3.751 -1.180 -1.980", "O -1.991 1.726 0.574", "O -1.483 -2.272 1.314", "O -3.194 -0.581 0.557", "H 5.673 1.018 0.237", "H 4.581 0.535 3.460", "H 1.686 -1.910 1.694", "H 3.245 0.503 -0.823", "H 0.952 1.796 1.850", "H -2.299 -0.920 -2.739", "H -1.726 1.764 -1.031", "H 1.485 0.552 -2.309", "H -4.060 -2.098 -2.066", "H -1.567 -2.481 2.258", "H -4.463 -0.632 -2.351", "H -1.058 1.584 0.888", "H -2.349 2.491 1.051", "H -3.421 -0.792 -0.399", "H -0.551 -1.964 1.189", "H -2.768 0.341 0.588", "H -2.476 -1.273 0.877"], "intermediate 1": ["O 4.455 0.935 0.358", "B 3.909 0.258 1.434", "O 4.730 -0.058 2.491", "O 2.598 -0.074 1.416", "Si 1.230 0.131 0.374", "O 0.857 -1.512 0.434", "O 2.072 0.793 -0.919", "O 0.439 1.174 1.424", "O -1.191 0.122 -3.066", "P -0.797 1.020 -1.864", "O -2.049 1.843 -1.458", "O 0.310 1.985 -2.394", "O -0.281 0.226 -0.688", "O -2.342 -2.116 -2.379", "O -2.130 1.842 1.098", "O -1.560 -2.343 0.167", "O -3.098 -0.724 1.368", "H 5.397 1.146 0.437", "H 4.260 -0.523 3.199", "H 1.437 -2.034 1.008", "H 3.018 0.981 -0.748", "H 0.935 1.375 2.232", "H -1.689 -0.732 -2.840", "H -2.149 1.951 -0.438", "H 1.190 1.700 -1.982", "H -2.065 -2.856 -2.947", "H -1.824 -2.293 -0.800", "H -3.313 -2.101 -2.429", "H -1.171 1.691 1.325", "H -2.432 2.607 1.610", "H -2.167 -1.670 0.679", "H -0.589 -2.026 0.253", "H -2.795 0.216 1.333", "H -3.195 -0.934 2.310"], "saddle 2": ["O 0.404 1.578 4.130", "B -0.299 1.872 2.990", "O -1.325 2.767 3.009", "O 0.104 1.212 1.838", "Si -0.597 1.054 0.149", "O -1.536 2.399 0.413", "O -1.144 -0.467 0.573", "O 0.938 1.209 -0.499", "O -1.540 -1.533 -2.038", "P -1.464 -0.145 -2.606", "O -2.782 0.303 -3.348", "O -0.344 -0.010 -3.706", "O -1.266 0.930 -1.534", "O 1.911 -0.501 -2.353", "O 1.963 -0.303 2.243", "O 0.706 -2.344 1.146", "O 0.732 -2.617 -1.446", "H 0.099 2.079 4.902", "H -1.676 2.871 2.095", "H -2.138 2.639 -0.307", "H -1.544 -0.976 -0.158", "H 1.633 1.464 0.126", "H 0.790 -2.603 -0.431", "H -3.095 -0.297 -4.048", "H 0.575 -0.205 -3.362", "H 1.079 0.425 2.078", "H 1.716 0.182 -1.659", "H 2.832 -0.386 -2.635", "H 1.641 -1.198 1.920", "H 2.125 -0.380 3.200", "H 0.456 -3.115 1.681", "H -0.087 -1.748 1.109", "H -0.207 -2.285 -1.683", "H 1.339 -1.875 -1.788"], "intermediate 2": ["O 0.222 1.428 4.224", "B -0.398 1.775 3.061", "O -1.471 2.601 3.016", "O 0.140 1.231 1.887", "Si -0.564 1.048 0.047", "O -1.413 2.428 0.372", "O -1.138 -0.421 0.562", "O 1.005 1.150 -0.483", "O -1.634 -1.518 -2.024", "P -1.471 -0.167 -2.644", "O -2.789 0.213 -3.414", "O -0.345 -0.100 -3.739", "O -1.185 0.930 -1.597", "O 1.894 -0.591 -2.378", "O 2.144 -0.317 2.232", "O 0.684 -2.378 1.105", "O 0.639 -2.674 -1.448", "H -0.170 1.844 5.007", "H -1.731 2.756 2.079", "H -2.016 2.724 -0.327", "H -1.559 -0.954 -0.142", "H 1.693 1.399 0.152", "H 0.706 -2.641 -0.423", "H -2.807 1.092 -3.834", "H 0.576 -0.265 -3.376", "H 0.948 0.614 2.073", "H 1.757 0.094 -1.677", "H 2.813 -0.528 -2.681", "H 1.799 -1.187 1.924", "H 2.362 -0.438 3.169", "H 0.400 -3.135 1.641", "H -0.061 -1.727 1.120", "H -0.290 -2.333 -1.680", "H 1.260 -1.954 -1.805"], "saddle 3": ["O 0.226 1.566 4.399", "B -0.327 1.864 3.180", "O -1.403 2.696 3.072", "O 0.229 1.303 2.050", "Si -0.667 1.071 -0.121", "O -1.430 2.437 0.360", "O -1.167 -0.344 0.554", "O 0.921 1.187 -0.514", "O -1.607 -1.543 -2.091", "P -1.500 -0.201 -2.738", "O -2.790 0.270 -3.498", "O -0.351 -0.106 -3.801", "O -1.291 0.934 -1.699", "O 1.890 -0.567 -2.431", "O 2.295 -0.320 2.312", "O 0.718 -2.274 1.106", "O 0.668 -2.641 -1.433", "H -0.218 2.010 5.137", "H -1.646 2.799 2.127", "H -2.084 2.808 -0.254", "H -1.624 -0.936 -0.075", "H 1.554 1.432 0.176", "H 0.729 -2.572 -0.409", "H -3.135 -0.341 -4.174", "H 0.564 -0.294 -3.430", "H 1.009 0.698 2.230", "H 1.765 0.126 -1.740", "H 2.804 -0.503 -2.752", "H 1.893 -1.142 1.953", "H 2.546 -0.532 3.224", "H 0.427 -3.023 1.652", "H -0.017 -1.616 1.126", "H -0.263 -2.319 -1.685", "H 1.280 -1.928 -1.813"], "the products' complex": ["O -0.046 1.537 -3.473", "B -0.672 0.314 -3.331", "O -1.913 0.141 -3.872", "O -0.052 -0.702 -2.657", "Si -1.155 -1.399 0.764", "O -2.435 -1.544 1.766", "O -1.575 -1.828 -0.731", "O 0.081 -2.244 1.418", "O 1.176 0.912 2.335", "P -0.043 1.413 1.492", "O -0.599 0.154 0.727", "O 0.266 2.504 0.529", "O -1.105 1.892 2.517", "O -2.078 0.104 4.073", "O 2.502 -0.987 1.139", "O 2.389 -0.240 -1.466", "O 1.638 2.205 -1.576", "H -0.560 2.194 -3.968", "H -2.275 -0.748 -3.738", "H -3.328 -1.360 1.431", "H -1.024 -1.499 -1.487", "H -0.014 -3.194 1.586", "H 1.790 0.237 1.893", "H 1.798 -1.664 1.264", "H 1.086 2.347 -0.713", "H -2.895 0.388 4.514", "H -2.352 -0.581 3.426", "H -1.484 1.202 3.181", "H 2.500 -0.563 -0.534", "H 3.313 -1.346 1.532", "H 0.841 -0.514 -2.276", "H 3.190 -0.498 -1.948", "H 2.058 1.274 -1.491", "H 0.979 2.092 -2.327"]}, "run_times": ["search by a learned potential (OrbMol-v2) plus a model of solvation (34 atoms): 1,248 s on 32 vCPUs (AMD EPYC).", "convergence of saddles, with the descents to their ends, by B3LYP-D4 in C-PCM water, in PySCF, 6 runs (34 atoms): 968 to 1,310 s each on 16 vCPUs (AMD EPYC, Intel Xeon).", "relaxation of the lowest candidates by B3LYP-D4 in C-PCM water, in PySCF, 4 runs (34 atoms): 667 to 1,127 s each on 16 vCPUs (AMD EPYC, Intel Xeon).", "vibrations by B3LYP-D4 in C-PCM water, in PySCF, 7 runs (34 atoms): 1,064 to 1,736 s each on 32 vCPUs (AMD EPYC, Intel Xeon).", "def2-TZVPD single points in PySCF, in four functionals in SMD water, and in ωB97M-V also in C-PCM and a vacuum, 8 runs (34 atoms): 1,075 to 1,819 s each on 8 vCPUs (AMD EPYC, Intel Xeon).", "search by a learned potential (OrbMol-v2) plus a model of solvation, 4 runs (13 to 21 atoms): 172 to 1,065 s each on 16 vCPUs (AMD EPYC, Intel Xeon).", "relaxation of the lowest candidates by B3LYP-D4 in C-PCM water, in PySCF, 3 runs (7 to 13 atoms): 29 to 233 s each on 4 vCPUs (AMD EPYC).", "vibrations by B3LYP-D4 in C-PCM water, in PySCF, 4 runs (13 to 21 atoms): 165 to 357 s each on 16 vCPUs (AMD EPYC, Intel Xeon).", "relaxation of the lowest candidates by B3LYP-D4 in C-PCM water, in PySCF, 3 runs (14 to 21 atoms): 169 to 338 s each on 8 vCPUs (AMD EPYC, Intel Xeon).", "def2-TZVPD single points in PySCF, in four functionals in SMD water, and in ωB97M-V also in C-PCM and a vacuum, 6 runs (7 to 21 atoms): 52 to 501 s each on 4 vCPUs (AMD EPYC, Intel Xeon).", "search by a learned potential (OrbMol-v2) plus a model of solvation, 2 runs (7 to 8 atoms): 161 to 184 s each on 4 vCPUs (AMD EPYC).", "vibrations by B3LYP-D4 in C-PCM water, in PySCF, 2 runs (7 to 8 atoms): 50 to 79 s each on 4 vCPUs (AMD EPYC)."]}